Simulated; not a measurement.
{"formula": "Sc4Ni2ZnGa", "space_group": "R-3m", "property": "optical response and colour of a metal", "method": {"name": "r²SCAN", "program": "dft", "known_error": "In our tests on 21 metals, its reflectance near 633 nm missed the measured one by 4 percentage points in the median, but by 19 to 28 in copper, TiN and AuAl₂, and in an earlier test by 38 in VN."}, "notes": ["The spectrum is that of independent particles, without local fields or spin–orbit coupling. The free electrons' damping isn't calculated, but taken as 0.1 eV. The transitions between bands are smeared by 0.1 eV, and their lifetimes, which would smooth peaks and dips, are left out.", "A reflectance is a flat surface's at normal incidence, and the colour is that of its mirror reflection in daylight. They and ε are means over polarisations. The film is free-standing and has that mean ε, and the sunlight is AM1.5G. The sphere is far smaller than the wavelength, and a value for a range is a mean over photon energy. The dip is the lowest clear local minimum from 390 to 750 nm, and its place is only rough.", "The lowest plasmon is taken as the first energy at which ε₁ rises through zero with an ε₂ under 2, or under 5 if that zero is sharp. The strongest peak of energy loss can lie far higher. Over 8 eV ε₁ often grazes zero, so the plasmon can be many eV wide, and another zero could have counted. Its energy hasn't been tested against measurement."], "structure": {"cell": {"a": 4.588, "c": 22.493}, "sites": [["Sc", "6c", 0, 0, 0.1243], ["Sc", "6c", 0, 0, 0.3743], ["Ni", "6c", 0, 0, 0.2495], ["Zn", "3a", 0, 0, 0], ["Ga", "3b", 0, 0, 0.5]], "relaxed_in": "r²SCAN", "starting_structure": "a calculated one from the Alexandria database"}, "values": {"unscreened_plasma_energy_of_free_electrons_eV": 4.66, "polarisation_of_plasmon_and_onset": "none, as they are those of the mean ε", "lowest_plasmon_eV": 13.63, "interband_onset_eV": null, "reflectance_percent": {"450 nm": 50, "550 nm": 37, "633 nm": 34, "650 nm": 34}, "permittivity_at_633_nm": {"ε1": 4.7, "ε2": 8.8}, "dip_in_reflectance": {"wavelength_nm": 720, "reflectance_percent": 33}, "interband_ε2": {"0.5 eV": 49, "0.75 eV": 15, "1 eV": 7.1, "1.25 eV": 5.5, "1.5 eV": 5.6, "2 eV": 8.6, "3 eV": 12, "5 eV": 7.9}, "colour_CIELAB": {"L*": 68, "a*": 0, "b*": -12, "C*": 12}, "sunlight_absorbed_by_an_opaque_piece_percent": 46, "daylight_through_a_10_nm_film_percent": 38, "width_of_hyperbolic_range_eV": 0.0, "absorption_of_a_small_sphere_in_water_um2_per_um3": {"400 to 700 nm": 15, "700 to 1350 nm": 13}, "mean_interband_ε2_from_800_to_2500_nm": 12}, "ground_state": {"method": "r²SCAN", "program": "dft", "energy_above_hull_meV_per_atom": 44, "magnetic_order": "none"}, "notes_on_the_results": {"notes": ["The free electrons' plasma energy is 4.66 eV (4.7 across c and 4.6 along c). The mean ε₁ first rises through zero at 1.59 eV, but with an ε₂ of 6.6 that is too damped to count as a plasmon. The lowest zero that is sharp, or has little loss, is the plasmon at 13.63 eV.", "Up to 8 eV, the mean ε₂ of the transitions between bands has local peaks of 18 at 2.6 eV and 14 at 4.0 eV. It is already over 1 at 0.3 eV, the lowest energy that is looked at, so no onset is given. A clear window, in which it stays under 1 just above the plasmon, is looked for only where the plasmon lies under 5 eV.", "Between 0.5 and 5 eV, a small sphere of it in water absorbs with its most prominent peak at 1.48 eV, where its cross-section for each volume is 25 μm² per μm³ and ε is −3.0 + 6.2i. By 5 eV that cross-section has risen further, to 65. The sphere's plasmon needs ε₁ near −3.5 and a small ε₂.", "From 2.77 eV to 2.85 eV, ε₁ is negative for one polarisation and positive for another. But to count as hyperbolic it has to be larger in size than ε₂ in both, and no such range is 0.05 eV wide. Within that stretch it comes nearest at 2.82 eV, where ε is −0.12 + 14i across c and 0.11 + 14i along c."]}, "run_times": {"this_property": ["r²SCAN single point with independent-particle optics (8 atoms, 500 k-points, 125 bands, k·p interpolation between the k-points): 88 s on 4 vCPUs (AMD EPYC)."]}}